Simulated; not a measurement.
{"formula": "WMnIr2", "space_group": "P4/mmm", "property": "electric field gradients and quadrupole couplings", "method": {"name": "r²SCAN", "program": "dft", "known_error": "These runs use the DFT code's usual PAW data, as the ground state did."}, "notes": ["The gradients are for atoms at rest. Vzz is the tensor's principal value of largest size. A coupling is the size of eQVzz/h, for the isotope's tabulated quadrupole moment Q (Stone, IAEA, INDC(NDS)-0833, 2021).", "Spin–orbit coupling is left out, which can move the gradients at and beside W and Ir. In our tests it moved some heavy elements' by next to nothing, and Bi's in Bi₂Se₃ by over half.", "We haven't compared a gradient at W with measurement, so the known error doesn't cover it.", "The gradients are those of the magnetic state, whose order, uneven filling of the orbitals or slight distortion can give a site a gradient or an asymmetry that the structure's symmetry forbids. Where it makes a site's atoms differ, the largest is given. An NQR line leaves out the hyperfine field of that order, which would split it.", "The remaining notes are on the crystal's structure and ground state.", "r²SCAN can give a metal moments that are too large, or that the real one lacks, and can choose the wrong order."], "caution": "Some of these results are doubtful; see the notes after them.", "values": {"sites": {"W": {"Vzz_1e21_V_per_m2": -1.97, "asymmetry": 0.0}, "Mn": {"Vzz_1e21_V_per_m2": 2.38, "asymmetry": 0.0, "isotope": "55Mn", "quadrupole_coupling_size_MHz": 19.0, "highest_NQR_line_MHz": 5.71}, "Ir": {"Vzz_1e21_V_per_m2": -6.49, "asymmetry": 0.69, "Vzz_axis": "at right angles to c", "isotope": "191Ir", "quadrupole_coupling_size_MHz": 128, "highest_NQR_line_MHz": 68.9}}}, "structure": {"cell": {"a": 3.857, "c": 3.782}, "sites": [["W", "1a", 0, 0, 0], ["Mn", "1c", 0.5, 0.5, 0], ["Ir", "2e", 0, 0.5, 0.5]], "relaxed_in": "r²SCAN", "starting_structure": "a calculated one from the Alexandria database"}, "ground_state": {"method": "r²SCAN", "program": "dft", "energy_above_hull_meV_per_atom": 122, "magnetic_order": "ferrimagnetic"}, "notes_on_the_results": {"notes": ["By Löwdin's projections in the DFT code, Ir's d orbitals hold 7.92 electrons, and dxy + dx²−y² − (dxz + dyz)/2 − dz² is +0.04, with z along the axis of Vzz. These counts move charge from anions to cations, so they compare only between sites with like neighbours, and to about 0.03 electron. A positive imbalance makes Vzz more positive, but uneven p orbitals, which aren't counted, often outweigh it.", "The gradient at Ir is less sure than the known error says.", "At W and Mn, a coarser mesh of k-points may change the gradient by up to a quarter, or by 0.04 × 10²¹ V/m² where it is small."]}, "run_times": {"this_property": ["r²SCAN single point with electric field gradients (4 atoms, 17,640 k-points, spin-polarised): 52 s on 16 vCPUs (Intel Xeon).", "r²SCAN single point with electric field gradients on a coarser k-mesh as a check (4 atoms, 6,750 k-points, spin-polarised): 1.7 min on 4 vCPUs (Intel Xeon).", "r²SCAN single point (4 atoms, 3,456 k-points, spin-polarised): 88 s on 4 vCPUs (AMD EPYC).", "Together these used 26 vCPU-minutes."]}}